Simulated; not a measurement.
{"formula": "SrP3N6H", "space_group": "P2_1/c", "property": "electric field gradients and quadrupole couplings", "method": {"name": "r²SCAN", "program": "dft", "known_error": "In our tests on 74 crystals, 83 quadrupole couplings of various elements lay typically 10% from the measured ones, and within 25% four times in five, though small ones can be far off."}, "notes": ["The gradients are for atoms at rest. Vzz is the tensor's principal value of largest size. A coupling is the size of eQVzz/h, for the isotope's tabulated quadrupole moment Q (Stone, IAEA, INDC(NDS)-0833, 2021). A site's number counts its element's sites in the structure's order.", "Our tests had no ²H, and no ¹⁴N in a molecule. Where water or a CH₃, NH₃ or NH₄ group turns, a measured coupling is an average, and can be far smaller.", "The remaining notes are on the crystal's structure and ground state.", "The gap in r²SCAN is typically 20 to 30% too narrow, by our tests."], "caution": "Some of these results are doubtful; see the notes after them.", "values": {"sites": {"Sr": {"Vzz_1e21_V_per_m2": 5.68, "asymmetry": 0.42, "isotope": "87Sr", "quadrupole_coupling_size_MHz": 41.9, "highest_NQR_line_MHz": 6.88}, "P1": {"Vzz_1e21_V_per_m2": 4.29, "asymmetry": 0.12}, "P2": {"Vzz_1e21_V_per_m2": -0.95, "asymmetry": 0.87}, "P3": {"Vzz_1e21_V_per_m2": 4.21, "asymmetry": 0.3}, "N1": {"Vzz_1e21_V_per_m2": 5.51, "asymmetry": 0.52, "Vzz_axis": "at 26° to its shortest bond (to P)", "isotope": "14N", "quadrupole_coupling_size_MHz": 2.72, "highest_NQR_line_MHz": 2.39}, "N2": {"Vzz_1e21_V_per_m2": 5.47, "asymmetry": 0.49, "Vzz_axis": "at 24° to its shortest bond (to P)", "isotope": "14N", "quadrupole_coupling_size_MHz": 2.7, "highest_NQR_line_MHz": 2.36}, "N3": {"Vzz_1e21_V_per_m2": -8.05, "asymmetry": 0.06, "Vzz_axis": "at 80° to the line to its nearest atom, an H", "isotope": "14N", "quadrupole_coupling_size_MHz": 3.98, "highest_NQR_line_MHz": 3.04}, "N4": {"Vzz_1e21_V_per_m2": 5.84, "asymmetry": 0.48, "Vzz_axis": "at 25° to its shortest bond (to P)", "isotope": "14N", "quadrupole_coupling_size_MHz": 2.89, "highest_NQR_line_MHz": 2.51}, "N5": {"Vzz_1e21_V_per_m2": 5.43, "asymmetry": 0.53, "Vzz_axis": "at 27° to its shortest bond (to P)", "isotope": "14N", "quadrupole_coupling_size_MHz": 2.68, "highest_NQR_line_MHz": 2.37}, "N6": {"Vzz_1e21_V_per_m2": 5.16, "asymmetry": 0.71, "Vzz_axis": "at 28° to its shortest bond (to P)", "isotope": "14N", "quadrupole_coupling_size_MHz": 2.55, "highest_NQR_line_MHz": 2.37}, "H": {"Vzz_1e21_V_per_m2": 3.12, "asymmetry": 0.18, "isotope": "2H", "quadrupole_coupling_size_MHz": 0.215, "highest_NQR_line_MHz": 0.171}}}, "structure": {"cell": {"a": 5.035, "b": 8.188, "c": 12.733, "beta": 101.86}, "sites": [["Sr", "4e", 0.145, 0.0939, 0.3625], ["P", "4e", 0.2704, 0.7225, 0.47], ["P", "4e", 0.2952, 0.2263, 0.6383], ["P", "4e", 0.455, 0.051, 0.8418], ["N", "4e", 0.0287, 0.2026, 0.5416], ["N", "4e", 0.2409, 0.1119, 0.7362], ["N", "4e", 0.2447, 0.5375, 0.4123], ["N", "4e", 0.3288, 0.084, 0.1778], ["N", "4e", 0.406, 0.712, 0.5966], ["N", "4e", 0.4467, 0.6618, 0.9074], ["H", "4e", 0.0449, 0.505, 0.3877]], "relaxed_in": "r²SCAN", "starting_structure": "a calculated one from the Open Quantum Materials Database"}, "ground_state": {"method": "r²SCAN", "program": "dft", "energy_above_hull_meV_per_atom": 0, "magnetic_order": "none"}, "notes_on_the_results": {"notes": ["By Löwdin's projections, N1's p orbital along the axis of Vzz holds 1.30 electrons, and the two across it 1.62 each on average; N3's p orbital along the axis of Vzz holds 1.77 electrons, and the two across it 1.37 each on average; N4's p orbital along the axis of Vzz holds 1.30 electrons, and the two across it 1.62 each on average. These counts move charge from anions to cations, so they compare only between sites with like neighbours, and to about 0.03 electron. In our tests such counts followed large changes of a gradient, but not always those of about 10%.", "Where the asymmetry is near 1, Vzz's sign and axis say little."]}, "run_times": {"this_property": ["r²SCAN single point with electric field gradients (44 atoms, 84 k-points): 25 s on 16 vCPUs (Intel Xeon).", "r²SCAN single point (44 atoms, 84 k-points): 23 s on 16 vCPUs (Intel Xeon).", "Together these used 13 vCPU-minutes."]}}